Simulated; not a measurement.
{"formula": "Ti5NbMn6", "space_group": "Immm", "property": "electric field gradients and quadrupole couplings", "method": {"name": "r²SCAN", "program": "dft", "known_error": "In our tests on 74 crystals, none a known magnet or with a U, 83 quadrupole couplings lay typically 10% from the measured ones, but small ones can be far off, and in four salts with nearly degenerate d orbitals Fe's Mössbauer splittings were mostly 1.6 to 3 times too large."}, "notes": ["The gradients are for atoms at rest. Vzz is the tensor's principal value of largest size. A coupling is the size of eQVzz/h, for the isotope's tabulated quadrupole moment Q (Stone, IAEA, INDC(NDS)-0833, 2021). A site's number counts its element's sites in the structure's order.", "The gradients are those of the magnetic state, whose order, uneven filling of the orbitals or slight distortion can give a site a gradient or an asymmetry that the structure's symmetry forbids. Where it makes a site's atoms differ, the largest is given. An NQR line leaves out the hyperfine field of that order, which would split it.", "The remaining notes are on the crystal's structure and ground state.", "r²SCAN can give a metal moments that are too large, or that the real one lacks, and can choose the wrong order."], "caution": "Some of these results are doubtful; see the notes after them.", "structure": {"cell": {"a": 4.265, "b": 6.034, "c": 12.808}, "sites": [["Ti", "2a", 0, 0, 0], ["Ti", "4i", 0, 0, 0.3295], ["Ti", "4j", 0.5, 0, 0.166], ["Nb", "2d", 0.5, 0, 0.5], ["Mn", "4h", 0, 0.2495, 0.5], ["Mn", "8l", 0, 0.2502, 0.1666]], "relaxed_in": "r²SCAN", "starting_structure": "a guess, made by putting other elements into another crystal's structure, and relaxing or resizing it with learned potentials"}, "values": {"sites": {"Ti1": {"Vzz_1e21_V_per_m2": null}, "Ti2": {"Vzz_1e21_V_per_m2": 0.04, "asymmetry": 0.95, "isotope": "49Ti", "quadrupole_coupling_size_MHz": 0.256, "highest_NQR_line_MHz": 0.049}, "Ti3": {"Vzz_1e21_V_per_m2": 0.06, "asymmetry": 0.65, "isotope": "49Ti", "quadrupole_coupling_size_MHz": 0.366, "highest_NQR_line_MHz": 0.075}, "Nb": {"Vzz_1e21_V_per_m2": 0.55, "asymmetry": 0.19, "Vzz_axis": "along a", "isotope": "93Nb", "quadrupole_coupling_size_MHz": 4.26, "highest_NQR_line_MHz": 0.707}, "Mn1": {"Vzz_1e21_V_per_m2": 0.22, "asymmetry": 0.08, "isotope": "55Mn", "quadrupole_coupling_size_MHz": 1.79, "highest_NQR_line_MHz": 0.537}, "Mn2": {"Vzz_1e21_V_per_m2": -0.08, "asymmetry": 0.19, "isotope": "55Mn", "quadrupole_coupling_size_MHz": 0.64, "highest_NQR_line_MHz": 0.191}}}, "ground_state": {"method": "r²SCAN", "program": "dft", "energy_above_hull_meV_per_atom": 17, "magnetic_order": "ferrimagnetic"}, "notes_on_the_results": {"notes": ["In 10²¹ V/m², Vzz comes out as −0.06 (asymmetry 0.48) at Ti1. That isn't given as a value, since it changes much with the k-points.", "At Nb, a coarser mesh of k-points changes the gradient by 21%.", "By Löwdin's projections, Nb's d orbitals hold 4.53 electrons, and dxy + dx²−y² − (dxz + dyz)/2 − dz² is 0.00, with z along the axis of Vzz. These counts move charge from anions to cations, so they compare only between sites with like neighbours, and to about 0.03 electron. A positive imbalance makes Vzz more positive, but uneven p orbitals, which aren't counted, often outweigh it.", "At Ti2, Ti3, Mn1 and Mn2, a coarser mesh of k-points may change the gradient by up to a quarter, or by 0.04 × 10²¹ V/m² where it is small.", "Where the asymmetry is near 1, Vzz's sign and axis say little."]}, "run_times": {"this_property": ["r²SCAN single point with electric field gradients, 2 runs (12 atoms, spin-polarised): 36 s (540 k-points) and 63 s (1,125 k-points) on 16 vCPUs (AMD EPYC).", "r²SCAN single point (12 atoms, 540 k-points, spin-polarised): 45 s on 16 vCPUs (AMD EPYC).", "Together these used 38 vCPU-minutes."]}}